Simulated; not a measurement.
{"material": "amorphous Si₀.₈Ga₀.₂O₁.₃₈N₀.₃₅ on 4H-SiC", "family": "amorphous insulators on GaN and silicon carbide", "design": {"channel": "4H-SiC", "host": "Si", "guest": "Ga", "share": 0.2, "nitrogen": 0.2}, "what": "one periodic stack of amorphous Si₀.₈Ga₀.₂O₁.₃₈N₀.₃₅ and 4H-SiC(0001), with two interfaces", "formula": "Ga8C120H24N16O64Si152", "method": "Quenched from the melt with the learned potential PET-MAD, and partly relaxed in r²SCAN with the channel's inner planes held. The barriers use this stack's line-up, HSE06 edges for the channel, and dielectric-dependent PBE0 edges for the vibrating glass. The channel is two mirrored halves, whose backs are capped with hydrogen and face each other across a gap.", "check_against_measurements": {"summary": "Barriers for holes were compared with 18 photoemission values from three groups, mostly of simple oxides on GaN. A change of insulator within one group's values was 0.63 eV off, against 1.03 eV for predicting no change, but among the metal oxides alone it was hardly better than predicting no change. Barriers for electrons failed the same check (1.6 eV off, no better than no change), and oxynitrides, the interface's own dipole and the other properties are unchecked.", "properties": {"barrier for holes": {"bar": "missed, with an error in a change of 0.63 eV, where 0.5 was allowed and predicting no change gives 1.03", "least_change_taken_as_resolved": "0.65 eV"}}, "failed": {"barrier for electrons": "an error in a change of 1.63 eV, against a bar of 0.50 and 1.60 for predicting no change"}}, "known_limit": "Against 12 measured cases on GaN and SiC, ten of this method's conduction edges were within about 0.8 eV, as often high as low. MgO's was about 3 eV too low, and that of an oxide of Al and Ti 1.5 eV too high. So a change in the barrier for electrons between insulators was no better than predicting none.", "caveats": ["By our own rule, a cell is partly crystallised if its cations' strongest Bragg peak is over half a perfect crystal's. Glassy ones have 0.15 to 0.4 of it, and some lie between.", "The hybrid's gaps of these glasses can miss those of real films by about 2 eV either way. Silica's is 9.9 eV against a measured 8.9 (Afanas'ev and Stesmans, 2000), and MgO's barriers on GaN are 2.3 eV for holes and 0.1 for electrons, against a measured 1.2 and 2.8 (Supardan and colleagues, 2019)."], "against_photoemission": "This very pair wasn't compared. In the check's SiO₂ on 4H-SiC, the insulator's conduction edge over the channel's valence edge is 0.13 eV above one group's measured value, and the barrier for holes is 0.88 eV above one group's measured value. Nitrogen moves the valence edge, and this design may miss by another amount.", "quench_ps": 13.8, "partly_crystallised": false, "strongest_bragg_peak_of_the_cations": 0.258, "barriers_ev": {"electrons": 1.831, "holes": 1.826}, "r2scan_gap_at_one_k_point_ev": 0.043, "largest_force_left_ev_angstrom": 0.08, "structure_from_learned_potential": {"lattice_angstrom": [[9.228, 5.328, 0.0], [-9.228, 5.328, 0.0], [0.0, 0.0, 46.467]], "sites_fractional": [["Si", 0.9962, 0.5014, 0.59], ["Si", 0.1711, 0.8462, 0.5917], ["Si", 0.9993, 0.0041, 0.5888], ["Si", 0.1539, 0.3266, 0.5902], ["Si", 0.3302, 0.6618, 0.592], ["Si", 0.3355, 0.1755, 0.5887], ["Si", 0.5042, 0.5053, 0.5875], ["Si", 0.6647, 0.841, 0.5918], ["Si", 0.4956, 0.0046, 0.5896], ["Si", 0.6679, 0.3375, 0.5889], ["Si", 0.8405, 0.6759, 0.5903], ["Si", 0.8312, 0.1722, 0.5899], ["C", 0.1668, 0.6714, 0.5795], ["C", 0.3331, 0.0064, 0.5758], ["C", 0.1661, 0.1691, 0.5758], ["C", 0.329, 0.4973, 0.5775], ["C", 0.4949, 0.8336, 0.578], ["C", 0.5027, 0.3381, 0.5751], ["C", 0.6708, 0.676, 0.5773], ["C", 0.8316, 0.005, 0.5772], ["C", 0.6639, 0.1681, 0.576], ["C", 0.8331, 0.5058, 0.5762], ["C", 0.0038, 0.839, 0.5757], ["C", 0.9962, 0.3369, 0.5753], ["Si", 0.1669, 0.6678, 0.5367], ["Si", 0.3328, 0.0008, 0.5354], ["Si", 0.1665, 0.1669, 0.5354], ["Si", 0.3318, 0.4994, 0.536], ["Si", 0.4988, 0.833, 0.5363], ["Si", 0.5006, 0.3337, 0.5349], ["Si", 0.6681, 0.669, 0.5359], ["Si", 0.8327, 0.0008, 0.5359], ["Si", 0.6661, 0.1666, 0.5355], ["Si", 0.8333, 0.5012, 0.5355], ["Si", 0.0011, 0.8342, 0.5355], ["Si", 0.9992, 0.3338, 0.5353], ["C", 0.1667, 0.5, 0.5221], ["C", 0.3333, 0.8333, 0.5221], ["C", 0.1667, 1.0, 0.5221], ["C", 0.3333, 0.3333, 0.5221], ["C", 0.5, 0.6667, 0.5221], ["C", 0.5, 0.1667, 0.5221], ["C", 0.6667, 0.5, 0.5221], ["C", 0.8333, 0.8333, 0.5221], ["C", 0.6667, 1.0, 0.5221], ["C", 0.8333, 0.3333, 0.5221], ["C", 0.0, 0.6667, 0.5221], ["C", 0.0, 0.1667, 0.5221], ["Si", 0.1667, 0.5, 0.4814], ["Si", 0.3333, 0.8333, 0.4814], ["Si", 0.1667, 1.0, 0.4814], ["Si", 0.3333, 0.3333, 0.4814], ["Si", 0.5, 0.6667, 0.4814], ["Si", 0.5, 0.1667, 0.4814], ["Si", 0.6667, 0.5, 0.4814], ["Si", 0.8333, 0.8333, 0.4814], ["Si", 0.6667, 1.0, 0.4814], ["Si", 0.8333, 0.3333, 0.4814], ["Si", 0.0, 0.6667, 0.4814], ["Si", 0.0, 0.1667, 0.4814], ["C", 0.1667, 0.6667, 0.4678], ["C", 0.3333, 0.0, 0.4678], ["C", 0.1667, 0.1667, 0.4678], ["C", 0.3333, 0.5, 0.4678], ["C", 0.5, 0.8333, 0.4678], ["C", 0.5, 0.3333, 0.4678], ["C", 0.6667, 0.6667, 0.4678], ["C", 0.8333, 0.0, 0.4678], ["C", 0.6667, 0.1667, 0.4678], ["C", 0.8333, 0.5, 0.4678], ["C", 0.0, 0.8333, 0.4678], ["C", 0.0, 0.3333, 0.4678], ["Si", 0.1667, 0.6667, 0.4272], ["Si", 0.3333, 0.0, 0.4272], ["Si", 0.1667, 0.1667, 0.4272], ["Si", 0.3333, 0.5, 0.4272], ["Si", 0.5, 0.8333, 0.4272], ["Si", 0.5, 0.3333, 0.4272], ["Si", 0.6667, 0.6667, 0.4272], ["Si", 0.8333, 0.0, 0.4272], ["Si", 0.6667, 0.1667, 0.4272], ["Si", 0.8333, 0.5, 0.4272], ["Si", 0.0, 0.8333, 0.4272], ["Si", 0.0, 0.3333, 0.4272], ["C", 1.0, 0.5, 0.4138], ["C", 0.1667, 0.8333, 0.4138], ["C", 0.0, 0.0, 0.4138], ["C", 0.1667, 0.3333, 0.4138], ["C", 0.3333, 0.6667, 0.4138], ["C", 0.3333, 0.1667, 0.4138], ["C", 0.5, 0.5, 0.4138], ["C", 0.6667, 0.8333, 0.4138], ["C", 0.5, 1.0, 0.4138], ["C", 0.6667, 0.3333, 0.4138], ["C", 0.8333, 0.6667, 0.4138], ["C", 0.8333, 0.1667, 0.4138], ["Si", 1.0, 0.5, 0.373], ["Si", 0.1667, 0.8333, 0.373], ["Si", 0.0, 0.0, 0.373], ["Si", 0.1667, 0.3333, 0.373], ["Si", 0.3333, 0.6667, 0.373], ["Si", 0.3333, 0.1667, 0.373], ["Si", 0.5, 0.5, 0.373], ["Si", 0.6667, 0.8333, 0.373], ["Si", 0.5, 1.0, 0.373], ["Si", 0.6667, 0.3333, 0.373], ["Si", 0.8333, 0.6667, 0.373], ["Si", 0.8333, 0.1667, 0.373], ["C", 0.1667, 0.6667, 0.3594], ["C", 0.3333, 0.0, 0.3594], ["C", 0.1667, 0.1667, 0.3594], ["C", 0.3333, 0.5, 0.3594], ["C", 0.5, 0.8333, 0.3594], ["C", 0.5, 0.3333, 0.3594], ["C", 0.6667, 0.6667, 0.3594], ["C", 0.8333, 0.0, 0.3594], ["C", 0.6667, 0.1667, 0.3594], ["C", 0.8333, 0.5, 0.3594], ["C", 0.0, 0.8333, 0.3594], ["C", 0.0, 0.3333, 0.3594], ["H", 0.1667, 0.6667, 0.3364], ["H", 0.3333, 0.0, 0.3364], ["H", 0.1667, 0.1667, 0.3364], ["H", 0.3333, 0.5, 0.3364], ["H", 0.5, 0.8333, 0.3364], ["H", 0.5, 0.3333, 0.3364], ["H", 0.6667, 0.6667, 0.3364], ["H", 0.8333, 0.0, 0.3364], ["H", 0.6667, 0.1667, 0.3364], ["H", 0.8333, 0.5, 0.3364], ["H", 0.0, 0.8333, 0.3364], ["H", 0.0, 0.3333, 0.3364], ["Si", 0.0104, 0.4997, 0.9965], ["Si", 0.1607, 0.8325, 0.9993], ["Si", 0.0067, 0.0027, 0.999], ["Si", 0.1654, 0.3284, 0.0029], ["Si", 0.334, 0.6663, 0.9995], ["Si", 0.334, 0.1683, 0.0015], ["Si", 0.4966, 0.4989, 0.999], ["Si", 0.6681, 0.8353, 0.9993], ["Si", 0.4941, 0.9964, 0.9998], ["Si", 0.6631, 0.3338, 0.9985], ["Si", 0.8364, 0.6732, 0.9999], ["Si", 0.8364, 0.1729, 0.9981], ["C", 0.1671, 0.6681, 0.0128], ["C", 0.3302, 0.9986, 0.0138], ["C", 0.1674, 0.1648, 0.0159], ["C", 0.3322, 0.4994, 0.0143], ["C", 0.5005, 0.8328, 0.0135], ["C", 0.5009, 0.3353, 0.0141], ["C", 0.6654, 0.6665, 0.0131], ["C", 0.8366, 0.0039, 0.0118], ["C", 0.6651, 0.1659, 0.0122], ["C", 0.8375, 0.5008, 0.0107], ["C", 0.0001, 0.836, 0.015], ["C", 0.9998, 0.3339, 0.0142], ["Si", 0.1664, 0.6664, 0.0534], ["Si", 0.3323, 0.9994, 0.0541], ["Si", 0.1663, 0.1656, 0.055], ["Si", 0.3334, 0.5005, 0.0543], ["Si", 0.4997, 0.8328, 0.0539], ["Si", 0.5004, 0.3341, 0.0541], ["Si", 0.6664, 0.6666, 0.0537], ["Si", 0.8344, 0.0011, 0.0532], ["Si", 0.6665, 0.1666, 0.0533], ["Si", 0.8348, 0.5001, 0.0527], ["Si", 0.0003, 0.8342, 0.0544], ["Si", 0.9994, 0.3336, 0.0541], ["C", 0.1667, 0.5, 0.0676], ["C", 0.3333, 0.8333, 0.0676], ["C", 0.1667, 1.0, 0.0676], ["C", 0.3333, 0.3333, 0.0676], ["C", 0.5, 0.6667, 0.0676], ["C", 0.5, 0.1667, 0.0676], ["C", 0.6667, 0.5, 0.0676], ["C", 0.8333, 0.8333, 0.0676], ["C", 0.6667, 1.0, 0.0676], ["C", 0.8333, 0.3333, 0.0676], ["C", 0.0, 0.6667, 0.0676], ["C", 0.0, 0.1667, 0.0676], ["Si", 0.1667, 0.5, 0.1084], ["Si", 0.3333, 0.8333, 0.1084], ["Si", 0.1667, 1.0, 0.1084], ["Si", 0.3333, 0.3333, 0.1084], ["Si", 0.5, 0.6667, 0.1084], ["Si", 0.5, 0.1667, 0.1084], ["Si", 0.6667, 0.5, 0.1084], ["Si", 0.8333, 0.8333, 0.1084], ["Si", 0.6667, 1.0, 0.1084], ["Si", 0.8333, 0.3333, 0.1084], ["Si", 0.0, 0.6667, 0.1084], ["Si", 0.0, 0.1667, 0.1084], ["C", 0.1667, 0.6667, 0.1219], ["C", 0.3333, 0.0, 0.1219], ["C", 0.1667, 0.1667, 0.1219], ["C", 0.3333, 0.5, 0.1219], ["C", 0.5, 0.8333, 0.1219], ["C", 0.5, 0.3333, 0.1219], ["C", 0.6667, 0.6667, 0.1219], ["C", 0.8333, 0.0, 0.1219], ["C", 0.6667, 0.1667, 0.1219], ["C", 0.8333, 0.5, 0.1219], ["C", 0.0, 0.8333, 0.1219], ["C", 0.0, 0.3333, 0.1219], ["Si", 0.1667, 0.6667, 0.1626], ["Si", 0.3333, 0.0, 0.1626], ["Si", 0.1667, 0.1667, 0.1626], ["Si", 0.3333, 0.5, 0.1626], ["Si", 0.5, 0.8333, 0.1626], ["Si", 0.5, 0.3333, 0.1626], ["Si", 0.6667, 0.6667, 0.1626], ["Si", 0.8333, 0.0, 0.1626], ["Si", 0.6667, 0.1667, 0.1626], ["Si", 0.8333, 0.5, 0.1626], ["Si", 0.0, 0.8333, 0.1626], ["Si", 0.0, 0.3333, 0.1626], ["C", 1.0, 0.5, 0.176], ["C", 0.1667, 0.8333, 0.176], ["C", 0.0, 0.0, 0.176], ["C", 0.1667, 0.3333, 0.176], ["C", 0.3333, 0.6667, 0.176], ["C", 0.3333, 0.1667, 0.176], ["C", 0.5, 0.5, 0.176], ["C", 0.6667, 0.8333, 0.176], ["C", 0.5, 1.0, 0.176], ["C", 0.6667, 0.3333, 0.176], ["C", 0.8333, 0.6667, 0.176], ["C", 0.8333, 0.1667, 0.176], ["Si", 1.0, 0.5, 0.2167], ["Si", 0.1667, 0.8333, 0.2167], ["Si", 0.0, 0.0, 0.2167], ["Si", 0.1667, 0.3333, 0.2167], ["Si", 0.3333, 0.6667, 0.2167], ["Si", 0.3333, 0.1667, 0.2167], ["Si", 0.5, 0.5, 0.2167], ["Si", 0.6667, 0.8333, 0.2167], ["Si", 0.5, 1.0, 0.2167], ["Si", 0.6667, 0.3333, 0.2167], ["Si", 0.8333, 0.6667, 0.2167], ["Si", 0.8333, 0.1667, 0.2167], ["C", 0.1667, 0.6667, 0.2303], ["C", 0.3333, 0.0, 0.2303], ["C", 0.1667, 0.1667, 0.2303], ["C", 0.3333, 0.5, 0.2303], ["C", 0.5, 0.8333, 0.2303], ["C", 0.5, 0.3333, 0.2303], ["C", 0.6667, 0.6667, 0.2303], ["C", 0.8333, 0.0, 0.2303], ["C", 0.6667, 0.1667, 0.2303], ["C", 0.8333, 0.5, 0.2303], ["C", 0.0, 0.8333, 0.2303], ["C", 0.0, 0.3333, 0.2303], ["H", 0.1667, 0.6667, 0.2533], ["H", 0.3333, 0.0, 0.2533], ["H", 0.1667, 0.1667, 0.2533], ["H", 0.3333, 0.5, 0.2533], ["H", 0.5, 0.8333, 0.2533], ["H", 0.5, 0.3333, 0.2533], ["H", 0.6667, 0.6667, 0.2533], ["H", 0.8333, 0.0, 0.2533], ["H", 0.6667, 0.1667, 0.2533], ["H", 0.8333, 0.5, 0.2533], ["H", 0.0, 0.8333, 0.2533], ["H", 0.0, 0.3333, 0.2533], ["O", 0.8216, 0.191, 0.6252], ["O", 0.1583, 0.126, 0.8218], ["O", 0.9261, 0.3637, 0.8215], ["Si", 0.311, 0.5439, 0.66], ["N", 0.5553, 0.3721, 0.9108], ["N", 0.2487, 0.267, 0.9201], ["Si", 0.4689, 0.2607, 0.6947], ["Si", 0.6474, 0.3074, 0.9293], ["N", 0.8648, 0.8372, 0.7767], ["Si", 0.8277, 0.3377, 0.6382], ["Si", 0.0069, 0.8586, 0.6387], ["N", 0.0394, 0.0095, 0.9621], ["Si", 0.1864, 0.1782, 0.951], ["Si", 0.6828, 0.9406, 0.7217], ["N", 0.0476, 0.487, 0.9603], ["O", 0.4849, 0.1049, 0.8206], ["O", 0.7967, 0.0238, 0.7479], ["Si", 0.6472, 0.8338, 0.9301], ["Si", 0.8186, 0.1909, 0.8153], ["Si", 0.7925, 0.9509, 0.7801], ["N", 0.4385, 0.1674, 0.7663], ["O", 0.3688, 0.2803, 0.7214], ["O", 0.2371, 0.6811, 0.8805], ["Ga", 0.7299, 0.6272, 0.788], ["O", 0.6155, 0.2534, 0.8664], ["Si", 0.471, 0.7908, 0.7697], ["O", 0.7936, 0.9346, 0.912], ["N", 0.0536, 0.1499, 0.6934], ["O", 0.658, 0.8554, 0.6268], ["O", 0.0085, 0.2882, 0.9148], ["O", 0.3354, 0.9352, 0.7241], ["Si", 0.5189, 0.3263, 0.8751], ["O", 0.6218, 0.8677, 0.7892], ["Ga", 0.718, 0.2413, 0.7016], ["O", 0.3026, 0.9203, 0.9186], ["O", 0.9923, 0.9904, 0.624], ["O", 0.5708, 0.4725, 0.8576], ["O", 0.0132, 0.9242, 0.725], ["O", 0.7586, 0.7485, 0.8677], ["O", 0.463, 0.6506, 0.6746], ["O", 0.1676, 0.9406, 0.8606], ["O", 0.4727, 0.0078, 0.6252], ["O", 0.8387, 0.541, 0.7939], ["O", 0.6413, 0.3317, 0.9644], ["O", 0.972, 0.4782, 0.6251], ["Si", 0.9522, 0.9634, 0.6963], ["Si", 0.3313, 0.9858, 0.7565], ["Ga", 0.4427, 0.445, 0.9273], ["O", 0.7767, 0.9021, 0.6989], ["O", 0.1698, 0.3546, 0.7943], ["O", 0.344, 0.5685, 0.9188], ["Si", 0.5636, 0.0994, 0.8507], ["O", 0.8462, 0.2018, 0.9634], ["Ga", 0.1631, 0.2426, 0.7269], ["O", 0.0785, 0.1364, 0.8745], ["N", 0.3222, 0.6456, 0.777], ["O", 0.1653, 0.9084, 0.7675], ["O", 0.5337, 0.3797, 0.6697], ["O", 0.3257, 0.1767, 0.9668], ["O", 0.7114, 0.0996, 0.8411], ["O", 0.518, 0.4993, 0.6224], ["Si", 0.3491, 0.0375, 0.6415], ["Si", 0.883, 0.4203, 0.7916], ["O", 0.1093, 0.2899, 0.6235], ["O", 0.3113, 0.3855, 0.658], ["Si", 0.6075, 0.6358, 0.8512], ["O", 0.5377, 0.8093, 0.7364], ["N", 0.7295, 0.2328, 0.7873], ["O", 0.4635, 0.9751, 0.9662], ["O", 0.4717, 0.6507, 0.8651], ["Ga", 0.5126, 0.8082, 0.6515], ["O", 0.8535, 0.7112, 0.9662], ["Si", 0.5477, 0.1343, 0.7887], ["O", 0.1301, 0.8174, 0.9649], ["Si", 0.1883, 0.0986, 0.8558], ["N", 0.4025, 0.0951, 0.6775], ["N", 0.1797, 0.8885, 0.6296], ["O", 0.5844, 0.4739, 0.7638], ["Si", 0.5142, 0.3262, 0.7468], ["N", 0.6076, 0.3076, 0.7183], ["O", 0.4807, 0.5005, 0.9652], ["Ga", 0.0949, 0.2788, 0.6627], ["O", 0.4479, 0.949, 0.7745], ["O", 0.1007, 0.1142, 0.7647], ["O", 0.5157, 0.8609, 0.9228], ["O", 0.3919, 0.8506, 0.6721], ["N", 0.6215, 0.0429, 0.7047], ["Si", 0.1339, 0.2765, 0.8957], ["O", 0.0203, 0.4652, 0.7703], ["Si", 0.1858, 0.4813, 0.7705], ["Si", 0.8091, 0.7915, 0.9009], ["O", 0.3527, 0.2176, 0.8655], ["O", 0.9812, 0.8709, 0.6722], ["O", 0.2147, 0.4193, 0.8751], ["O", 0.665, 0.847, 0.965], ["O", 0.8203, 0.3746, 0.924], ["Si", 0.0877, 0.1823, 0.7981], ["O", 0.879, 0.7036, 0.6253], ["O", 0.1498, 0.4707, 0.6722], ["O", 0.6407, 0.6829, 0.9193], ["O", 0.6341, 0.6554, 0.8172], ["N", 0.9007, 0.0998, 0.8019], ["Si", 0.4336, 0.3588, 0.6423], ["O", 0.5818, 0.137, 0.9231], ["O", 0.4574, 0.9608, 0.8681], ["N", 0.3577, 0.1915, 0.6263], ["O", 0.686, 0.3395, 0.6244], ["O", 0.8351, 0.3356, 0.6726], ["N", 0.9592, 0.8024, 0.9135], ["Ga", 0.267, 0.8678, 0.8801], ["Si", 0.027, 0.9297, 0.7595], ["Si", 0.4395, 0.974, 0.6959], ["O", 0.1948, 0.4107, 0.7397], ["Si", 0.4607, 0.9748, 0.9307], ["O", 0.1613, 0.3024, 0.9686], ["Si", 0.3189, 0.5911, 0.8826], ["Si", 0.9989, 0.835, 0.9476], ["O", 0.3368, 0.6443, 0.6284], ["Si", 0.9326, 0.3354, 0.9392], ["Ga", 0.2502, 0.5895, 0.9505]]}, "structure_after_r2scan": {"lattice_angstrom": [[9.228, 5.328, 0.0], [-9.228, 5.328, 0.0], [0.0, 0.0, 46.467]], "sites_fractional": [["Si", 0.9965, 0.4984, 0.59], ["Si", 0.1719, 0.843, 0.5912], ["Si", 0.9997, 0.0013, 0.5889], ["Si", 0.1545, 0.3237, 0.5903], ["Si", 0.3312, 0.6586, 0.592], ["Si", 0.3363, 0.1723, 0.5888], ["Si", 0.5049, 0.5018, 0.5878], ["Si", 0.6654, 0.8377, 0.5915], ["Si", 0.4966, 0.0017, 0.5893], ["Si", 0.6688, 0.3349, 0.5888], ["Si", 0.8409, 0.6729, 0.5898], ["Si", 0.8319, 0.1694, 0.5895], ["C", 0.1676, 0.6685, 0.5795], ["C", 0.3341, 0.0039, 0.5756], ["C", 0.1667, 0.1662, 0.5759], ["C", 0.3303, 0.4948, 0.5774], ["C", 0.4956, 0.8311, 0.5778], ["C", 0.5032, 0.3354, 0.575], ["C", 0.6708, 0.6728, 0.5773], ["C", 0.8325, 0.0024, 0.5771], ["C", 0.6643, 0.1656, 0.5758], ["C", 0.8338, 0.5035, 0.576], ["C", 0.0042, 0.8368, 0.5754], ["C", 0.9975, 0.3347, 0.5752], ["Si", 0.1669, 0.6671, 0.5367], ["Si", 0.3329, 0.0005, 0.5353], ["Si", 0.1667, 0.1664, 0.5355], ["Si", 0.3319, 0.4987, 0.5361], ["Si", 0.4988, 0.8325, 0.5363], ["Si", 0.5007, 0.3332, 0.535], ["Si", 0.6681, 0.6684, 0.536], ["Si", 0.8329, 0.0004, 0.5359], ["Si", 0.6661, 0.1662, 0.5354], ["Si", 0.8334, 0.5007, 0.5355], ["Si", 0.0013, 0.8339, 0.5354], ["Si", 0.9994, 0.3334, 0.5353], ["C", 0.1667, 0.5, 0.5221], ["C", 0.3333, 0.8333, 0.5221], ["C", 0.1667, 1.0, 0.5221], ["C", 0.3333, 0.3333, 0.5221], ["C", 0.5, 0.6667, 0.5221], ["C", 0.5, 0.1667, 0.5221], ["C", 0.6667, 0.5, 0.5221], ["C", 0.8333, 0.8333, 0.5221], ["C", 0.6667, 1.0, 0.5221], ["C", 0.8333, 0.3333, 0.5221], ["C", 0.0, 0.6667, 0.5221], ["C", 0.0, 0.1667, 0.5221], ["Si", 0.1667, 0.5, 0.4814], ["Si", 0.3333, 0.8333, 0.4814], ["Si", 0.1667, 1.0, 0.4814], ["Si", 0.3333, 0.3333, 0.4814], ["Si", 0.5, 0.6667, 0.4814], ["Si", 0.5, 0.1667, 0.4814], ["Si", 0.6667, 0.5, 0.4814], ["Si", 0.8333, 0.8333, 0.4814], ["Si", 0.6667, 1.0, 0.4814], ["Si", 0.8333, 0.3333, 0.4814], ["Si", 0.0, 0.6667, 0.4814], ["Si", 0.0, 0.1667, 0.4814], ["C", 0.1667, 0.6667, 0.4678], ["C", 0.3333, 0.0, 0.4678], ["C", 0.1667, 0.1667, 0.4678], ["C", 0.3333, 0.5, 0.4678], ["C", 0.5, 0.8333, 0.4678], ["C", 0.5, 0.3333, 0.4678], ["C", 0.6667, 0.6667, 0.4678], ["C", 0.8333, 0.0, 0.4678], ["C", 0.6667, 0.1667, 0.4678], ["C", 0.8333, 0.5, 0.4678], ["C", 0.0, 0.8333, 0.4678], ["C", 0.0, 0.3333, 0.4678], ["Si", 0.1667, 0.6667, 0.4272], ["Si", 0.3333, 0.0, 0.4272], ["Si", 0.1667, 0.1667, 0.4272], ["Si", 0.3333, 0.5, 0.4272], ["Si", 0.5, 0.8333, 0.4272], ["Si", 0.5, 0.3333, 0.4272], ["Si", 0.6667, 0.6667, 0.4272], ["Si", 0.8333, 0.0, 0.4272], ["Si", 0.6667, 0.1667, 0.4272], ["Si", 0.8333, 0.5, 0.4272], ["Si", 0.0, 0.8333, 0.4272], ["Si", 0.0, 0.3333, 0.4272], ["C", 1.0, 0.5, 0.4138], ["C", 0.1667, 0.8333, 0.4138], ["C", 0.0, 0.0, 0.4138], ["C", 0.1667, 0.3333, 0.4138], ["C", 0.3333, 0.6667, 0.4138], ["C", 0.3333, 0.1667, 0.4138], ["C", 0.5, 0.5, 0.4138], ["C", 0.6667, 0.8333, 0.4138], ["C", 0.5, 1.0, 0.4138], ["C", 0.6667, 0.3333, 0.4138], ["C", 0.8333, 0.6667, 0.4138], ["C", 0.8333, 0.1667, 0.4138], ["Si", 1.0, 0.5, 0.373], ["Si", 0.1667, 0.8333, 0.373], ["Si", 0.0, 0.0, 0.373], ["Si", 0.1667, 0.3333, 0.373], ["Si", 0.3333, 0.6667, 0.373], ["Si", 0.3333, 0.1667, 0.373], ["Si", 0.5, 0.5, 0.373], ["Si", 0.6667, 0.8333, 0.373], ["Si", 0.5, 1.0, 0.373], ["Si", 0.6667, 0.3333, 0.373], ["Si", 0.8333, 0.6667, 0.373], ["Si", 0.8333, 0.1667, 0.373], ["C", 0.1667, 0.6667, 0.3594], ["C", 0.3333, 0.0, 0.3594], ["C", 0.1667, 0.1667, 0.3594], ["C", 0.3333, 0.5, 0.3594], ["C", 0.5, 0.8333, 0.3594], ["C", 0.5, 0.3333, 0.3594], ["C", 0.6667, 0.6667, 0.3594], ["C", 0.8333, 0.0, 0.3594], ["C", 0.6667, 0.1667, 0.3594], ["C", 0.8333, 0.5, 0.3594], ["C", 0.0, 0.8333, 0.3594], ["C", 0.0, 0.3333, 0.3594], ["H", 0.1667, 0.6667, 0.3364], ["H", 0.3333, 0.0, 0.3364], ["H", 0.1667, 0.1667, 0.3364], ["H", 0.3333, 0.5, 0.3364], ["H", 0.5, 0.8333, 0.3364], ["H", 0.5, 0.3333, 0.3364], ["H", 0.6667, 0.6667, 0.3364], ["H", 0.8333, 0.0, 0.3364], ["H", 0.6667, 0.1667, 0.3364], ["H", 0.8333, 0.5, 0.3364], ["H", 0.0, 0.8333, 0.3364], ["H", 0.0, 0.3333, 0.3364], ["Si", 0.0098, 0.4977, 0.9964], ["Si", 0.1615, 0.8302, 0.9997], ["Si", 0.005, 0.0001, 0.9995], ["Si", 0.1658, 0.327, 0.0027], ["Si", 0.3344, 0.6646, 0.9997], ["Si", 0.335, 0.166, 0.0017], ["Si", 0.4968, 0.4972, 0.9992], ["Si", 0.6684, 0.8339, 0.9996], ["Si", 0.4943, 0.9945, 1.0], ["Si", 0.6634, 0.3316, 0.9988], ["Si", 0.835, 0.6694, 1.0], ["Si", 0.8358, 0.1705, 0.9983], ["C", 0.1669, 0.6659, 0.0127], ["C", 0.3301, 0.9965, 0.0137], ["C", 0.1672, 0.1627, 0.0155], ["C", 0.3317, 0.4971, 0.0141], ["C", 0.5012, 0.8316, 0.0133], ["C", 0.5011, 0.3336, 0.0139], ["C", 0.6652, 0.6648, 0.0129], ["C", 0.8359, 0.0021, 0.0119], ["C", 0.6648, 0.164, 0.012], ["C", 0.8365, 0.4984, 0.0106], ["C", 0.9991, 0.8328, 0.0147], ["C", 0.0, 0.3314, 0.0139], ["Si", 0.1664, 0.6662, 0.0535], ["Si", 0.3324, 0.9992, 0.0541], ["Si", 0.1663, 0.1656, 0.055], ["Si", 0.3334, 0.5, 0.0543], ["Si", 0.4999, 0.8326, 0.0539], ["Si", 0.5005, 0.3339, 0.0541], ["Si", 0.6664, 0.6663, 0.0537], ["Si", 0.8344, 0.0009, 0.0534], ["Si", 0.6665, 0.1662, 0.0533], ["Si", 0.8348, 0.4998, 0.0528], ["Si", 0.0002, 0.8339, 0.0544], ["Si", 0.9996, 0.3336, 0.0541], ["C", 0.1667, 0.5, 0.0676], ["C", 0.3333, 0.8333, 0.0676], ["C", 0.1667, 1.0, 0.0676], ["C", 0.3333, 0.3333, 0.0676], ["C", 0.5, 0.6667, 0.0676], ["C", 0.5, 0.1667, 0.0676], ["C", 0.6667, 0.5, 0.0676], ["C", 0.8333, 0.8333, 0.0676], ["C", 0.6667, 1.0, 0.0676], ["C", 0.8333, 0.3333, 0.0676], ["C", 0.0, 0.6667, 0.0676], ["C", 0.0, 0.1667, 0.0676], ["Si", 0.1667, 0.5, 0.1084], ["Si", 0.3333, 0.8333, 0.1084], ["Si", 0.1667, 1.0, 0.1084], ["Si", 0.3333, 0.3333, 0.1084], ["Si", 0.5, 0.6667, 0.1084], ["Si", 0.5, 0.1667, 0.1084], ["Si", 0.6667, 0.5, 0.1084], ["Si", 0.8333, 0.8333, 0.1084], ["Si", 0.6667, 1.0, 0.1084], ["Si", 0.8333, 0.3333, 0.1084], ["Si", 0.0, 0.6667, 0.1084], ["Si", 0.0, 0.1667, 0.1084], ["C", 0.1667, 0.6667, 0.1219], ["C", 0.3333, 0.0, 0.1219], ["C", 0.1667, 0.1667, 0.1219], ["C", 0.3333, 0.5, 0.1219], ["C", 0.5, 0.8333, 0.1219], ["C", 0.5, 0.3333, 0.1219], ["C", 0.6667, 0.6667, 0.1219], ["C", 0.8333, 0.0, 0.1219], ["C", 0.6667, 0.1667, 0.1219], ["C", 0.8333, 0.5, 0.1219], ["C", 0.0, 0.8333, 0.1219], ["C", 0.0, 0.3333, 0.1219], ["Si", 0.1667, 0.6667, 0.1626], ["Si", 0.3333, 0.0, 0.1626], ["Si", 0.1667, 0.1667, 0.1626], ["Si", 0.3333, 0.5, 0.1626], ["Si", 0.5, 0.8333, 0.1626], ["Si", 0.5, 0.3333, 0.1626], ["Si", 0.6667, 0.6667, 0.1626], ["Si", 0.8333, 0.0, 0.1626], ["Si", 0.6667, 0.1667, 0.1626], ["Si", 0.8333, 0.5, 0.1626], ["Si", 0.0, 0.8333, 0.1626], ["Si", 0.0, 0.3333, 0.1626], ["C", 1.0, 0.5, 0.176], ["C", 0.1667, 0.8333, 0.176], ["C", 0.0, 0.0, 0.176], ["C", 0.1667, 0.3333, 0.176], ["C", 0.3333, 0.6667, 0.176], ["C", 0.3333, 0.1667, 0.176], ["C", 0.5, 0.5, 0.176], ["C", 0.6667, 0.8333, 0.176], ["C", 0.5, 1.0, 0.176], ["C", 0.6667, 0.3333, 0.176], ["C", 0.8333, 0.6667, 0.176], ["C", 0.8333, 0.1667, 0.176], ["Si", 1.0, 0.5, 0.2167], ["Si", 0.1667, 0.8333, 0.2167], ["Si", 0.0, 0.0, 0.2167], ["Si", 0.1667, 0.3333, 0.2167], ["Si", 0.3333, 0.6667, 0.2167], ["Si", 0.3333, 0.1667, 0.2167], ["Si", 0.5, 0.5, 0.2167], ["Si", 0.6667, 0.8333, 0.2167], ["Si", 0.5, 1.0, 0.2167], ["Si", 0.6667, 0.3333, 0.2167], ["Si", 0.8333, 0.6667, 0.2167], ["Si", 0.8333, 0.1667, 0.2167], ["C", 0.1667, 0.6667, 0.2303], ["C", 0.3333, 0.0, 0.2303], ["C", 0.1667, 0.1667, 0.2303], ["C", 0.3333, 0.5, 0.2303], ["C", 0.5, 0.8333, 0.2303], ["C", 0.5, 0.3333, 0.2303], ["C", 0.6667, 0.6667, 0.2303], ["C", 0.8333, 0.0, 0.2303], ["C", 0.6667, 0.1667, 0.2303], ["C", 0.8333, 0.5, 0.2303], ["C", 0.0, 0.8333, 0.2303], ["C", 0.0, 0.3333, 0.2303], ["H", 0.1667, 0.6667, 0.2533], ["H", 0.3333, 0.0, 0.2533], ["H", 0.1667, 0.1667, 0.2533], ["H", 0.3333, 0.5, 0.2533], ["H", 0.5, 0.8333, 0.2533], ["H", 0.5, 0.3333, 0.2533], ["H", 0.6667, 0.6667, 0.2533], ["H", 0.8333, 0.0, 0.2533], ["H", 0.6667, 0.1667, 0.2533], ["H", 0.8333, 0.5, 0.2533], ["H", 0.0, 0.8333, 0.2533], ["H", 0.0, 0.3333, 0.2533], ["O", 0.8221, 0.1868, 0.6247], ["O", 0.1639, 0.1113, 0.8225], ["O", 0.9317, 0.3433, 0.822], ["Si", 0.313, 0.537, 0.6597], ["N", 0.5555, 0.3627, 0.9108], ["N", 0.2496, 0.2599, 0.9204], ["Si", 0.4741, 0.2494, 0.695], ["Si", 0.6489, 0.2979, 0.9299], ["N", 0.8684, 0.818, 0.7759], ["Si", 0.8285, 0.3327, 0.6382], ["Si", 0.0085, 0.8522, 0.6385], ["N", 0.038, 0.0043, 0.9619], ["Si", 0.1867, 0.1721, 0.952], ["Si", 0.6875, 0.9271, 0.7218], ["N", 0.0482, 0.4822, 0.9598], ["O", 0.4893, 0.0847, 0.8207], ["O", 0.8012, 0.0082, 0.7481], ["Si", 0.6483, 0.829, 0.9307], ["Si", 0.8231, 0.1709, 0.8158], ["Si", 0.7976, 0.9327, 0.78], ["N", 0.4455, 0.1483, 0.7661], ["O", 0.3725, 0.2643, 0.7221], ["O", 0.238, 0.6663, 0.8788], ["Ga", 0.736, 0.6096, 0.7882], ["O", 0.6165, 0.2385, 0.8662], ["Si", 0.478, 0.7763, 0.7693], ["O", 0.7923, 0.9272, 0.911], ["N", 0.0609, 0.1388, 0.693], ["O", 0.6602, 0.8503, 0.6264], ["O", 0.0115, 0.2812, 0.9147], ["O", 0.3392, 0.9199, 0.7238], ["Si", 0.521, 0.3122, 0.8751], ["O", 0.6267, 0.8501, 0.789], ["Ga", 0.7234, 0.2278, 0.702], ["O", 0.3016, 0.9067, 0.9181], ["O", 0.9928, 0.9842, 0.6241], ["O", 0.5759, 0.4576, 0.8571], ["O", 0.0217, 0.9142, 0.7248], ["O", 0.7584, 0.7334, 0.8678], ["O", 0.4665, 0.6416, 0.6742], ["O", 0.1699, 0.9261, 0.8609], ["O", 0.4735, 0.002, 0.6247], ["O", 0.8416, 0.5202, 0.7945], ["O", 0.6445, 0.3276, 0.9642], ["O", 0.9715, 0.4736, 0.6249], ["Si", 0.9578, 0.9528, 0.6965], ["Si", 0.336, 0.9677, 0.7564], ["Ga", 0.4466, 0.4412, 0.9277], ["O", 0.7826, 0.8909, 0.6989], ["O", 0.174, 0.336, 0.7941], ["O", 0.3439, 0.5567, 0.918], ["Si", 0.5682, 0.0837, 0.8512], ["O", 0.8468, 0.1955, 0.9631], ["Ga", 0.1688, 0.2255, 0.7269], ["O", 0.0802, 0.1222, 0.8751], ["N", 0.3275, 0.6261, 0.7753], ["O", 0.1694, 0.8892, 0.767], ["O", 0.5347, 0.3703, 0.6704], ["O", 0.3265, 0.1718, 0.9667], ["O", 0.7158, 0.0829, 0.8418], ["O", 0.5209, 0.4924, 0.6225], ["Si", 0.351, 0.031, 0.6414], ["Si", 0.8866, 0.4, 0.7925], ["O", 0.1095, 0.2847, 0.6234], ["O", 0.3138, 0.3787, 0.6576], ["Si", 0.6084, 0.6193, 0.8507], ["O", 0.5427, 0.7931, 0.7362], ["N", 0.7349, 0.2132, 0.7876], ["O", 0.4616, 0.9687, 0.9661], ["O", 0.4718, 0.6324, 0.8644], ["Ga", 0.5181, 0.8009, 0.6518], ["O", 0.852, 0.7031, 0.9656], ["Si", 0.5528, 0.1153, 0.789], ["O", 0.1301, 0.8135, 0.9648], ["Si", 0.1906, 0.0843, 0.8566], ["N", 0.4081, 0.0851, 0.6774], ["N", 0.181, 0.8848, 0.629], ["O", 0.5898, 0.4566, 0.7642], ["Si", 0.5194, 0.3088, 0.7472], ["N", 0.6125, 0.2946, 0.7183], ["O", 0.4813, 0.4978, 0.965], ["Ga", 0.0994, 0.2701, 0.6627], ["O", 0.4505, 0.9278, 0.7744], ["O", 0.106, 0.0963, 0.7654], ["O", 0.5164, 0.8535, 0.9228], ["O", 0.3948, 0.8409, 0.6714], ["N", 0.6253, 0.0282, 0.7044], ["Si", 0.133, 0.2653, 0.8954], ["O", 0.0244, 0.4484, 0.771], ["Si", 0.1861, 0.4598, 0.7704], ["Si", 0.8023, 0.7816, 0.9008], ["O", 0.3541, 0.2049, 0.8661], ["O", 0.9834, 0.8597, 0.6721], ["O", 0.2144, 0.4047, 0.8742], ["O", 0.6709, 0.8448, 0.9649], ["O", 0.8201, 0.3626, 0.9229], ["Si", 0.0916, 0.1637, 0.7984], ["O", 0.8806, 0.699, 0.6247], ["O", 0.1518, 0.462, 0.6721], ["O", 0.6414, 0.6768, 0.9195], ["O", 0.6386, 0.6399, 0.8169], ["N", 0.905, 0.0804, 0.8021], ["Si", 0.4381, 0.3527, 0.6427], ["O", 0.5773, 0.1279, 0.9226], ["O", 0.462, 0.945, 0.8685], ["N", 0.3615, 0.1864, 0.6263], ["O", 0.6875, 0.3357, 0.6243], ["O", 0.8337, 0.3248, 0.6723], ["N", 0.9579, 0.7994, 0.9139], ["Ga", 0.2716, 0.8538, 0.8797], ["Si", 0.0324, 0.913, 0.7594], ["Si", 0.4435, 0.9622, 0.6957], ["O", 0.1946, 0.3923, 0.7394], ["Si", 0.4588, 0.9654, 0.9312], ["O", 0.1619, 0.2978, 0.9681], ["Si", 0.3193, 0.5764, 0.882], ["Si", 0.9985, 0.8308, 0.9491], ["O", 0.3382, 0.6377, 0.6282], ["Si", 0.9347, 0.329, 0.9394], ["Ga", 0.2543, 0.5867, 0.9508]]}, "definitions": "The barrier for holes is the channel's valence edge less the insulator's, and that for electrons is the insulator's conduction edge less the channel's. By our own rule, the glass's valence edge passes over one filled level for every 20 anions, which in oxides usually puts it 0.2 to 0.7 eV under the highest, and with nitrogen can put it further. Its conduction edge passes over up to as many empty levels that are spread over fewer than ten atoms.", "run_times": ["r²SCAN and HSE06 on the channel's crystal (8 atoms): 8 s on 16 vCPUs (Intel Xeon).", "melt, quench and vibrations of the glass with PET-MAD, 6 runs (120 atoms): 1,147 to 1,505 s each on 4 vCPUs (Intel Xeon).", "r²SCAN relaxation of the glass in the DFT code, 6 runs (120 atoms): 167 to 395 s each on 16 vCPUs (AMD EPYC).", "levels of the glass in the DFT code, once with HSE06 and twice with dielectric-dependent PBE0, 6 runs (120 atoms): 233 to 493 s each on 16 vCPUs (AMD EPYC, Intel Xeon).", "melt and quench of the insulator on the channel with PET-MAD, 10 runs (288 atoms): 742 to 2,166 s each on 16 vCPUs (AMD EPYC, Intel Xeon).", "r²SCAN relaxation of the stack in the DFT code, 10 runs (384 atoms): 125 to 421 s each on 16 vCPUs (AMD EPYC, Intel Xeon)."]}